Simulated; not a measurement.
{"material": "amorphous Ta₈₉Al₁₁ oxide", "family": "optical oxide films and glasses", "design": {"base": "Ta", "second": "Al", "second_percent": 11, "third": null, "third_percent": 0, "fourth": null, "fourth_percent": 0}, "nominal_atomic_percent": {"Al": 3.24, "O": 70.5, "Ta": 26.25}, "method": "One cell of this glass, which learned potentials quenched from the melt and DFT then relaxed. One cell's values scatter about the glass's. Springs kept the hot anions from pairing. So fast a quench leaves more disorder than a real glass has, and the composition may really crystallise or unmix. VASP then calculated the cells in r²SCAN+rVV10 at one k-point, without spin. A cell counts as relaxed if no force is over 0.15 eV/Å. A learned potential proposes how the ions follow a strain or a field, and directions in which it slides are pinned. That can leave one cell's modulus a fifth too high. The moduli are Voigt's averages, an upper bound. Neighbours are counted within 1.32 times the cation's usual distance to its three nearest anions, and their means are over the cations. The mean bond length averages each kind of bond's median. The formation energy is from the elements' crystals and molecules, whose runs had their own cutoff and k-meshes, with no correction. The electrons' responses are plain r²SCAN's. The spectrum is of independent electrons on a finer mesh, with the empty bands raised by HSE06's shift. Tauc's line is fitted where α is 30,000 to 200,000 per cm, and no gap is given where it ends well below the cells' lowest transitions. The index is at 633 nm, from ε∞ in a finite field, with that spectrum's dispersion.", "check_against_measurements": {"summary": "Against measurements on dense films and bulk glasses of oxides and oxynitrides, this method's mean error, and its root-mean-square error in a change, were: density 1% low and 5% (45 cases); Young's modulus 18% low and 21% (29 cases); index 1% high and 3% (34 cases); dielectric constant κ 3% low and 37% (76 cases); Tauc gap 13% low and 23% (31 cases, and 1 with no value). Over amorphous materials of all sorts, they were 1% high and 2% for 50 bond lengths, and 1% high and 13% for 53 coordination numbers. No formation energy or thermal conductivity was compared.", "properties": {"density": {"bar": "met", "least_change_taken_as_resolved": "12%"}, "Young's modulus": {"bar": "missed, with an error in a change of 21% (23% among films), against a bar of 11% and 64% for predicting no change", "least_change_taken_as_resolved": "26%"}, "refractive index": {"bar": "missed, with an error in a change of 4.1% among films, against a bar of 3.5% and 19% for predicting no change", "least_change_taken_as_resolved": "7%"}, "dielectric constant κ": {"bar": "missed, with an error in a change of 37% (45% among films), against a bar of 15% and 90% for predicting no change", "least_change_taken_as_resolved": "57%"}, "Tauc gap": {"bar": "missed, with an error in a change of 23%, against a bar of 9% and 39% for predicting no change", "least_change_taken_as_resolved": "26%"}, "mean bond length": {"bar": "missed, with an error in a change of 2.7% among films, against a bar of 2% and 22% for predicting no change", "least_change_taken_as_resolved": "4%"}, "mean coordination number": {"bar": "missed, with an error in a change of 13% (15% among films), against a bar of 10% and 69% for predicting no change", "least_change_taken_as_resolved": "17%"}}}, "atoms_in_the_cell": {"Al": 3, "O": 72, "Ta": 27}, "density_g_per_cm3": 6.842, "youngs_modulus_gpa": 79.233, "mean_coordination": 5.333, "mean_bond_length_angstrom": 1.931, "formation_energy_ev_per_atom": -3.03, "static_dielectric_constant": 17.658, "refractive_index": 2.024, "tauc_gap_ev": 4.761, "bulk_modulus_gpa": 50.364, "shear_modulus_gpa": 32.006, "electronic_dielectric_constant": 3.937, "hse06_gap_between_levels_at_gamma_ev": 4.617, "failures": [], "structure_from_the_learned_potential": {"cubic_cell_side_angstrom": 11.526, "positions_angstrom": {"Al": [[8.797, 6.657, 6.506], [0.57, 4.904, 1.631], [7.732, 11.073, 5.504]], "O": [[8.255, 7.478, 4.982], [7.772, 0.644, 0.412], [5.848, 8.495, 8.381], [3.13, 4.513, 9.137], [0.413, 7.82, 5.032], [10.772, 7.871, 10.314], [4.337, 3.867, 11.313], [0.702, 1.106, 0.104], [9.772, 2.493, 5.776], [2.684, 8.15, 3.293], [9.356, 10.026, 0.777], [7.48, 8.963, 10.417], [1.801, 5.79, 5.878], [6.04, 5.435, 9.63], [7.929, 6.897, 8.063], [2.329, 4.397, 2.78], [6.875, 1.949, 2.637], [0.824, 9.79, 9.819], [11.344, 3.34, 1.796], [5.252, 7.732, 10.596], [4.677, 10.46, 2.868], [1.825, 6.852, 10.316], [10.327, 5.722, 6.104], [5.08, 4.103, 2.384], [1.113, 8.18, 7.762], [8.949, 4.119, 3.424], [11.073, 10.544, 7.147], [4.149, 2.069, 8.855], [11.038, 9.503, 3.172], [6.33, 2.611, 10.241], [3.935, 1.496, 3.988], [7.373, 3.735, 1.005], [5.652, 8.335, 4.351], [9.889, 0.795, 10.436], [1.594, 0.759, 9.186], [0.143, 8.174, 1.144], [0.176, 4.086, 4.487], [0.554, 5.559, 8.32], [5.039, 1.206, 1.201], [5.615, 3.818, 7.561], [10.866, 1.563, 8.02], [7.189, 9.593, 6.245], [10.114, 0.693, 2.255], [6.458, 3.428, 4.644], [4.126, 9.241, 6.096], [8.923, 7.436, 2.046], [8.476, 0.369, 6.872], [9.312, 11.201, 4.623], [3.001, 0.496, 6.579], [2.531, 10.589, 4.465], [8.366, 6.546, 10.891], [6.975, 11.291, 9.675], [4.17, 4.718, 5.11], [2.722, 8.902, 0.477], [10.788, 5.635, 0.575], [6.377, 0.183, 4.626], [0.503, 6.228, 2.821], [9.545, 10.028, 9.265], [2.217, 2.758, 5.539], [5.097, 10.098, 0.037], [1.811, 4.724, 0.329], [10.197, 7.797, 7.303], [5.742, 6.546, 6.355], [6.862, 5.872, 3.217], [3.91, 6.501, 1.186], [7.966, 5.03, 6.06], [7.87, 9.659, 3.134], [0.33, 0.744, 5.266], [0.353, 3.388, 9.979], [6.033, 8.1, 1.84], [4.23, 10.623, 8.916], [1.566, 1.232, 2.946]], "Ta": [[7.077, 4.0, 2.892], [0.42, 6.767, 6.788], [6.042, 4.677, 5.988], [7.04, 7.07, 9.648], [8.648, 10.841, 10.719], [5.368, 0.763, 3.165], [11.506, 1.575, 9.801], [2.12, 0.913, 4.835], [7.427, 7.711, 3.306], [9.866, 7.17, 0.371], [0.757, 7.979, 3.247], [9.521, 10.461, 2.791], [2.376, 4.401, 4.75], [3.248, 0.581, 8.38], [9.967, 4.142, 5.006], [5.072, 3.782, 9.471], [6.588, 2.028, 0.54], [0.171, 1.571, 1.803], [5.793, 8.422, 6.432], [4.618, 8.301, 0.698], [5.79, 9.887, 9.849], [1.531, 4.985, 9.842], [3.907, 9.331, 4.15], [3.693, 4.691, 1.341], [10.24, 0.693, 6.436], [1.16, 8.426, 11.05], [11.01, 9.196, 8.406]]}}, "structure_relaxed_by_dft": {"cubic_cell_side_angstrom": 11.409, "positions_angstrom": {"Al": [[8.734, 6.534, 6.53], [0.675, 4.879, 1.617], [7.531, 11.088, 5.422]], "O": [[7.87, 7.482, 5.239], [7.425, 0.61, 0.335], [5.885, 8.294, 8.27], [3.119, 4.44, 9.105], [0.31, 7.824, 4.956], [10.652, 7.875, 10.239], [4.521, 3.662, 11.282], [0.714, 1.048, 0.069], [9.75, 2.517, 5.627], [2.693, 7.909, 3.4], [9.181, 9.94, 0.834], [7.443, 8.903, 10.326], [1.928, 5.857, 5.788], [5.891, 5.391, 9.578], [7.915, 6.666, 8.104], [2.371, 4.422, 2.727], [6.636, 1.834, 2.513], [0.877, 9.745, 9.711], [11.301, 3.338, 1.761], [5.177, 7.801, 10.54], [4.54, 10.066, 2.611], [1.793, 6.821, 10.209], [10.273, 5.772, 5.948], [5.082, 4.105, 2.429], [1.137, 8.209, 7.618], [8.942, 4.042, 3.258], [10.82, 10.444, 7.025], [4.038, 1.978, 8.846], [11.032, 9.609, 3.13], [6.375, 2.53, 9.952], [3.837, 1.407, 3.831], [7.278, 3.643, 0.951], [5.623, 8.179, 4.244], [9.672, 0.896, 10.485], [1.409, 0.789, 8.954], [0.129, 8.168, 1.167], [0.263, 4.144, 4.439], [0.592, 5.523, 8.175], [4.739, 1.172, 1.067], [5.614, 3.67, 7.456], [10.544, 1.613, 7.993], [7.119, 9.679, 6.327], [9.876, 0.799, 2.217], [6.556, 3.197, 4.607], [4.243, 9.021, 6.076], [8.974, 7.27, 2.183], [8.201, 0.629, 6.744], [9.144, 11.201, 4.602], [3.042, 0.462, 6.492], [2.501, 10.431, 4.415], [8.245, 6.478, 10.926], [6.862, 11.129, 9.398], [4.216, 4.568, 5.018], [2.717, 8.849, 0.582], [10.822, 5.598, 0.474], [6.144, 11.401, 4.422], [0.525, 6.219, 2.772], [9.518, 10.083, 9.227], [2.214, 2.737, 5.497], [5.156, 10.103, 0.032], [1.923, 4.678, 0.312], [10.09, 7.707, 7.324], [5.735, 6.327, 6.369], [6.865, 5.713, 3.38], [4.02, 6.497, 1.147], [8.019, 4.895, 5.951], [7.858, 9.486, 3.226], [0.314, 0.73, 5.298], [0.276, 3.421, 9.927], [6.199, 7.933, 1.775], [4.006, 10.38, 8.891], [1.454, 1.155, 2.937]], "Ta": [[7.035, 3.848, 2.859], [0.473, 6.759, 6.674], [6.037, 4.523, 5.872], [6.939, 6.983, 9.617], [8.436, 10.748, 10.633], [5.165, 0.59, 2.926], [11.261, 1.607, 9.737], [2.07, 0.902, 4.81], [7.377, 7.571, 3.295], [9.803, 7.098, 0.408], [0.769, 7.975, 3.196], [9.424, 10.425, 2.783], [2.367, 4.387, 4.69], [3.115, 0.513, 8.312], [9.871, 4.161, 4.886], [5.035, 3.685, 9.311], [6.291, 2.073, 0.422], [0.12, 1.549, 1.745], [5.998, 8.226, 6.268], [4.653, 8.431, 0.838], [5.669, 9.744, 9.642], [1.494, 4.951, 9.744], [3.859, 9.161, 4.2], [3.757, 4.698, 1.298], [10.015, 0.728, 6.384], [1.186, 8.406, 10.963], [10.892, 9.145, 8.342]]}}, "run_times": ["melt and quench on the learned potential PET-MAD-S 1.6 (with VASP's single points, to correct its pressure), 6 runs (101 to 102 atoms): 6,941 to 7,999 s each on 4 vCPUs (AMD EPYC).", "r²SCAN+rVV10 relaxation in VASP, 6 runs (101 to 102 atoms): 764 to 1,691 s each on 16 vCPUs (AMD EPYC, Intel Xeon).", "r²SCAN response to a field in VASP, 4 runs (101 to 102 atoms): 1,306 to 3,380 s each on 16 vCPUs (AMD EPYC, Intel Xeon).", "r²SCAN+rVV10 force constants in VASP, 4 runs (101 to 102 atoms): 680 to 914 s each on 16 vCPUs (AMD EPYC, Intel Xeon).", "r²SCAN+rVV10 elastic constants in VASP, 6 runs (101 to 102 atoms): 897 to 1,923 s each on 16 vCPUs (AMD EPYC, Intel Xeon).", "HSE06 levels in VASP, 4 runs (101 to 102 atoms): 359 to 439 s each on 16 vCPUs (AMD EPYC, Intel Xeon).", "r²SCAN optical spectrum in VASP, 4 runs (101 to 102 atoms): 506 to 879 s each on 16 vCPUs (AMD EPYC, Intel Xeon)."]}